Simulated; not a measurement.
{"series": "Exchange of hydroxide, oxide or water for HF, to give Si(IV) with 5 × fluoride, at a net charge of q", "what_changes": "the net charge q, by protons", "about": "These values are gathered from the members' own records, and the series may have further members that aren't given here. A pair of members is compared in the methods that have both. The methods disagree on it if two put it in opposite orders, each by more than any stated margin, and it's otherwise too close to tell if one is within that margin. Signs are counted likewise. A percentage is null where the mean size is within the margin. Agreement between methods doesn't show that they're right.", "quantities": [{"quantity": "log₁₀ K of exchange, with 12 outer waters", "methods_and_checks": ["Single points in def2-TZVPD and SMD water, with any CCSD(T) in a local approximation (DLPNO) and near its basis limit, on B3LYP-D4's structures and vibrations of the lowest forms that a learned potential proposed, at 25 °C. Any CCSD(T) has ωB97M-V's outer waters. All methods share their arrangements, which scatter by about 6 kJ/mol a solute, so small differences between members may be chance. We found too few measured constants of this sort to check it. As a rough guide, this is the check of our binding constants. Against 553 binding constants that were measured, or follow from measured constants, ωB97M-V's values with 12 outer waters were 2.5 powers of ten off on average (50% of their mean size), with a mean error of +1.8."], "members": [{"member": "q = −1", "note": "[SiF₄(OH)(H₂O)]⁻ + HF ⇌ [SiF₅(H₂O)]⁻ + H₂O.", "ωB97M-V": 6.4, "PBE0-D3(BJ)": 5.8, "r²SCAN-D4": 5.3}, {"member": "q = −2", "note": "[SiF₄(OH)₂]²⁻ + HF ⇌ [SiF₅(OH)]²⁻ + H₂O.", "ωB97M-V": 9.3, "PBE0-D3(BJ)": 7.3, "r²SCAN-D4": 7.8, "CCSD(T)": 9.4}], "agreement": {"margin": 0.5, "all methods": {"on_each_member's_sign": {"agree": 2, "disagree": 0}, "on_each_pair's_order": {"agree": 1, "disagree": 0}}, "PBE0-D3(BJ) against ωB97M-V": {"on_each_member's_sign": {"agree": 2, "disagree": 0}, "on_each_pair's_order": {"agree": 1, "disagree": 0}, "mean_difference": -1.3, "mean_absolute_difference_as_percent_of_the_mean_size": 16.6, "mean_absolute_difference_in_changes_between_members_as_percent_of_their_mean_size": 48.3}, "r²SCAN-D4 against ωB97M-V": {"on_each_member's_sign": {"agree": 2, "disagree": 0}, "on_each_pair's_order": {"agree": 1, "disagree": 0}, "mean_difference": -1.3, "mean_absolute_difference_as_percent_of_the_mean_size": 16.6, "mean_absolute_difference_in_changes_between_members_as_percent_of_their_mean_size": 13.8}}}, {"quantity": "log₁₀ K of exchange, with no outer waters", "methods_and_checks": ["Single points in def2-TZVPD and SMD water, with any CCSD(T) in a local approximation (DLPNO) and near its basis limit, on B3LYP-D4's structures and vibrations of the lowest forms that a learned potential proposed, at 25 °C. Each species' form was chosen by ωB97M-V, allowing for outer waters, and so needn't be its lowest without them, or in another method. We found too few measured constants of this sort to check it. As a rough guide, this is the check of our binding constants. Against 553 binding constants that were measured, or follow from measured constants, ωB97M-V's values with no outer waters were 9.3 powers of ten off on average (185% of their mean size), with a mean error of +9.3."], "members": [{"member": "q = −1", "note": "[SiF₄(OH)]⁻ + HF ⇌ [SiF₅(H₂O)]⁻.", "ωB97M-V": 4.4, "PBE0-D3(BJ)": 3.3, "r²SCAN-D4": 5.0, "LC-ωPBE-D3(BJ)": 3.7, "CCSD(T)": 3.3}, {"member": "q = −2", "note": "[SiF₄(OH)₂]²⁻ + HF ⇌ [SiF₅(OH)]²⁻ + H₂O.", "ωB97M-V": 11.8, "PBE0-D3(BJ)": 11.7, "r²SCAN-D4": 12.2, "LC-ωPBE-D3(BJ)": 11.8, "CCSD(T)": 11.9}], "agreement": {"margin": 0.5, "all methods": {"on_each_member's_sign": {"agree": 2, "disagree": 0}, "on_each_pair's_order": {"agree": 1, "disagree": 0}}, "PBE0-D3(BJ) against ωB97M-V": {"on_each_member's_sign": {"agree": 2, "disagree": 0}, "on_each_pair's_order": {"agree": 1, "disagree": 0}, "mean_difference": -0.6, "mean_absolute_difference_as_percent_of_the_mean_size": 7.4, "mean_absolute_difference_in_changes_between_members_as_percent_of_their_mean_size": 13.5}, "r²SCAN-D4 against ωB97M-V": {"on_each_member's_sign": {"agree": 2, "disagree": 0}, "on_each_pair's_order": {"agree": 1, "disagree": 0}, "mean_difference": 0.5, "mean_absolute_difference_as_percent_of_the_mean_size": 6.2, "mean_absolute_difference_in_changes_between_members_as_percent_of_their_mean_size": 2.7}, "LC-ωPBE-D3(BJ) against ωB97M-V": {"on_each_member's_sign": {"agree": 2, "disagree": 0}, "on_each_pair's_order": {"agree": 1, "disagree": 0}, "mean_difference": -0.35, "mean_absolute_difference_as_percent_of_the_mean_size": 4.3, "mean_absolute_difference_in_changes_between_members_as_percent_of_their_mean_size": 9.5}, "CCSD(T) against ωB97M-V": {"on_each_member's_sign": {"agree": 2, "disagree": 0}, "on_each_pair's_order": {"agree": 1, "disagree": 0}, "mean_difference": -0.5, "mean_absolute_difference_as_percent_of_the_mean_size": 7.4, "mean_absolute_difference_in_changes_between_members_as_percent_of_their_mean_size": 16.2}}}, {"quantity": "the product's shortest bond from the centre to that ligand, in Å", "methods_and_checks": ["B3LYP-D4 in C-PCM water, with no outer waters. Each species' form was chosen by ωB97M-V, allowing for outer waters, and so needn't be its lowest without them, or in another method."], "members": [{"member": "q = −1", "note": "In [SiF₅(H₂O)]⁻.", "B3LYP-D4": 1.667}, {"member": "q = −2", "note": "In [SiF₅(OH)]²⁻.", "B3LYP-D4": 1.714}]}]}